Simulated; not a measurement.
{"formula": "K3Ni2F7", "space_group": "I4/mmm", "property": "magnetic ordering temperature, exchange couplings and magnons", "method": {"name": "r²SCAN+U (U = 2.4 eV on Ni) fit to collinear orders' energies, with a classical Monte Carlo", "program": "The DFT code and UppASD 6.0.2", "known_error": "On oxides and fluorides with a U it was mostly too low, and came within a quarter of the measured ordering temperature for 7 of 9 in our first test but only 1 of 11 in a second, where it gave 0.1 to 2 times the measured one, and it was far too high for a ferromagnetic iodide."}, "notes": ["The couplings are from the energies of collinear orders, with the relaxed crystal held. 13 runs were made, in cells of up to 24 atoms. The k-meshes have 32 to 64 points.", "The Curie–Weiss temperature is much rougher than an ordering temperature, and can have the wrong sign where couplings compete.", "A coupling's neighbours are the number of such pairs that an atom of its first site has, on average.", "With the same couplings, quantum spins S would have mean-field and Curie–Weiss temperatures (S + 1)/S times as large as these classical ones.", "With a U the couplings and magnons may still be too strong. Classical spins order too low, which can hide that in the temperature.", "The remaining notes are on the crystal's structure and ground state.", "In our tests on five chlorides and bromides, the gap in r²SCAN with a U was up to 1.5 eV too narrow. We have tested no fluoride, whose gap may be several eV too narrow.", "r²SCAN+U can choose the wrong magnetic order, or give one to a crystal that really has none."], "caution": "Some of these results are doubtful; see the notes after them.", "values": {"neel_temperature_K": 119, "mean_field_temperature_K": 226, "curie_weiss_temperature_K": -237, "model_keeps_the_order": true, "magnon_bandwidth_meV": 58, "fastest_magnon_speed_km_per_s": 23, "mean_spins_with_what_they_induce_μB": {"Ni": 2.0}, "chief_couplings": [{"pair": "Ni–Ni", "distance_Å": 4.02, "neighbours": 4, "spins": "opposed", "J_meV": -12.2}, {"pair": "Ni–Ni", "distance_Å": 4.04, "neighbours": 1, "spins": "opposed", "J_meV": -10.9}, {"pair": "Ni–Ni", "distance_Å": 5.68, "neighbours": 4, "spins": "parallel", "J_meV": -0.16}, {"pair": "Ni–Ni", "distance_Å": 5.7, "neighbours": 4, "spins": "parallel", "J_meV": -0.19}]}, "structure": {"cell": {"a": 4.015, "c": 21.018}, "sites": [["K", "2a", 0, 0, 0], ["K", "4e", 0, 0, 0.1845], ["Ni", "4e", 0, 0, 0.4038], ["F", "2b", 0, 0, 0.5], ["F", "4e", 0, 0, 0.3089], ["F", "8g", 0, 0.5, 0.095]], "relaxed_in": "r²SCAN+U (U = 2.4 eV on Ni)", "starting_structure": "a calculated one from the Materials Project"}, "ground_state": {"method": "r²SCAN+U", "program": "dft", "energy_above_hull_meV_per_atom": 0, "magnetic_order": "antiferromagnetic"}, "notes_on_the_results": {"notes": ["They are fitted to E = −Σ J e·e over pairs of unit vectors, so a positive J favours parallel spins. There are 6 couplings, out to 7.1 Å, which take in those of longer bonds. Of the couplings, 2 are too small to tell from none, and taken as none. The fit misses the energies by 0.02 meV per spin, where those energies span 60 meV per spin.", "All of one atom's couplings add up to: Ni +58.4 meV. In such a sum each counts as positive where it favours this order. In the model, parallel spins lie 60 meV per spin above this order, with the structure held.", "In the model this order is stable against every small turn, so no spiral, canting or other order lies lower.", "In one direction its order has next to no stiffness, since its layers or chains are hardly coupled or since couplings cancel, and a lone layer or chain of such spins never quite orders. So the Monte Carlo's figure is only an estimate: the temperature at which the order spreads across the finite sample that was simulated, or across one of its layers. Whether and where the real crystal orders would depend on its anisotropy and on quantum fluctuations, which are left out.", "The magnons are from linear spin-wave theory without anisotropy. The long waves' speed in the slowest direction couldn't be settled."]}, "run_times": {"this_property": ["r²SCAN+U single point, 9 runs (spin-polarised): from 9 s (12 atoms, 64 k-points) to 37 s (24 atoms, 32 k-points) on 4 vCPUs (Intel Xeon), summing to 4.1 min.", "r²SCAN+U single point, 4 runs (24 atoms, 36 k-points, spin-polarised): 8 to 17 s each on 16 vCPUs (AMD EPYC), summing to 46 s.", "UppASD, classical Heisenberg Monte Carlo temperature scan with the model's ground state and spin waves (4 spins and 26 couplings per cell, supercells of some thousands of spins): 27 s on 16 vCPUs (Intel Xeon).", "Together these used 36 vCPU-minutes."]}}